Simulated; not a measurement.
{"formula": "SrGdAgSe2S", "space_group": "Cmcm", "property": "refractive index and optical absorption", "method": {"name": "r²SCAN+rVV10 by independent particles, moved to HSE06's gap, without excitons, local fields, phonons or spin–orbit coupling", "program": "dft", "known_error": "We have no test on magnets, and in our tests on 54 other crystals with direct gaps over 1.2 eV, it missed the refractive index measured below the gap by 3% on average."}, "notes": ["In a magnet one shift for all transitions is crude, and those within an ion's own shell, which colour many such crystals, are missing. r²SCAN+rVV10 misplaces the f levels of Gd, so the transitions from or to them are unreliable.", "The onsets share the error of HSE06's gap. In our tests on 80 compounds of Cu or Ag, HSE06 missed the measured gap by 0.35 eV on average, and was usually too narrow.", "The remaining notes are on the crystal's structure and ground state.", "The gap in r²SCAN+rVV10 is typically 20 to 30% too narrow, by our tests.", "r²SCAN+rVV10 can choose the wrong magnetic order, or give one to a crystal that really has none."], "values": {"refractive_index_at_long_wavelengths": 2.57, "electronic_permittivity": 6.6, "refractive_index_at_589_nm": 2.77, "refractive_index_at_589_nm_by_polarisation": {"along a": 2.81, "along b": 2.77, "along c": 2.74}, "birefringence_at_long_wavelengths": 0.047, "birefringence_at_589_nm": 0.067, "abbe_number": null, "onset_of_direct_absorption_at_1_per_μm_eV": 2.7, "onset_above_band_gap_eV": 0.44, "onset_of_direct_absorption_at_10_per_μm_eV": 3.2, "direct_absorption_at_589_nm_per_μm": 0, "efficiency_of_an_ideal_solar_cell_0.5_μm_thick_by_direct_absorption_percent": 7.0}, "structure": {"cell": {"a": 4.16, "b": 13.578, "c": 10.404}, "sites": [["Ag", "4c", 0, 0.4757, 0.25], ["Sr", "4c", 0, 0.7429, 0.25], ["Gd", "4a", 0, 0, 0], ["Se", "8f", 0, 0.3554, 0.0556], ["S", "4c", 0, 0.0836, 0.25]], "relaxed_in": "r²SCAN+rVV10", "starting_structure": "a calculated one from the Open Quantum Materials Database"}, "ground_state": {"method": "r²SCAN+rVV10", "program": "dft", "energy_above_hull_meV_per_atom": 7, "magnetic_order": "antiferromagnetic"}, "notes_on_the_results": {"notes": ["Every transition is moved up by 0.46 eV, which makes the least direct gap 2.63 eV, as in HSE06. The band gap in HSE06 is 2.26 eV, and without phonons nothing is absorbed between the two.", "The transition across r²SCAN+rVV10's least direct gap is weak: its Kane energy 2|p|²/m is 0.15 eV, as a mean over polarisations (0.00 along a, 0.00 along b and 0.45 along c). The first transition at that point whose mean Kane energy is 1 eV or more lies 0.67 eV higher.", "Some polarisation reaches 1 per μm at 2.68 eV, and at 2.82 eV all of them do, a spread of 0.14 eV. By axis, it is first reached at 2.69 eV along a, 2.82 eV along b and 2.69 eV along c.", "Up to 10 eV, the mean ε₂, smoothed by 0.1 eV, has peaks of 7.6 at 4.0 eV and 8.9 at 5.4 eV.", "The mean index rises by 0.2096 from 656 to 486 nm, for an Abbe number of 8.5, which doesn't count, since the crystal absorbs at or near those wavelengths.", "Sunlight (AM1.5G) offers 9.6 mA/cm² above the band gap of 2.26 eV, of which a film 500 nm thick on a mirror, with no reflection at its front, absorbs 3.9 by direct transitions. With only the radiative loss of a perfect absorber with that gap, a film's efficiency would be 7.0%. With so indirect a gap a real film also absorbs with a phonon's help, as silicon does, and could be far more efficient."]}, "run_times": {"this_property": ["HSE06 single point with band energies (24 atoms, 12 k-points, bands at 6 k-points, spin-polarised): 94 s on 32 vCPUs (Intel Xeon).", "PBEsol+U single point (24 atoms, 6 k-points, spin-polarised): 31 s on 4 vCPUs (Intel Xeon).", "HSE06 single point (24 atoms, 12 k-points, spin-polarised): 76 s on 16 vCPUs (Intel Xeon).", "r²SCAN+rVV10 single point with independent-particle optics (24 atoms, 72 k-points, 346 bands, k·p interpolation between the k-points, spin-polarised): 5.9 min on 16 vCPUs (Intel Xeon).", "r²SCAN+rVV10 single point with independent-particle optics (24 atoms, 72 k-points, 1 k-point for the optics, 110 empty bands, spin-polarised): 2.1 min on 16 vCPUs (Intel Xeon).", "Together these used 3.3 vCPU-hours."]}}